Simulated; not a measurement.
{"formula": "Ba2LuNpO6", "space_group": "Fm-3m", "property": "magnetic ordering temperature, exchange couplings and magnons", "method": {"name": "r²SCAN+U (U = 1 eV on Np) fit to collinear orders' energies, with a classical Monte Carlo", "program": "The DFT code and UppASD 6.0.2", "known_error": "Our tests had too few crystals with such spins to give its error."}, "notes": ["The couplings are from the energies of collinear orders, with the relaxed crystal held. 10 runs were made, in cells of up to 40 atoms. The k-meshes have 16 to 36 points. The order's distortion, which is averaged out of the structure, is left out of these runs too. It lowers the calculated order, so the model can understate that order's stability and its ordering temperature.", "The Curie–Weiss temperature is much rougher than an ordering temperature, and can have the wrong sign where couplings compete.", "With the same couplings, quantum spins S would have mean-field and Curie–Weiss temperatures (S + 1)/S times as large as these classical ones.", "With a U the couplings and magnons may still be too strong. Classical spins order too low, which can hide that in the temperature.", "The remaining notes are on the crystal's structure and ground state.", "The ground state's moments on neptunium are the spins alone, without the orbital moments that spin–orbit coupling brings. The real moments on neptunium, and their order, may be quite different, or they may vanish.", "With spin–orbit coupling a gap in r²SCAN+U is usually too narrow, so it needn't be nearer the real one than the gap without.", "r²SCAN+U can choose the wrong magnetic order, or give one to a crystal that really has none."], "caution": "Some of these results are doubtful; see the notes after them.", "structure": {"cell": {"a": 8.647}, "sites": [["Ba", "8c", 0.25, 0.25, 0.25], ["Lu", "4a", 0, 0, 0], ["Np", "4b", 0.5, 0.5, 0.5], ["O", "24e", 0.253, 0, 0]], "relaxed_in": "r²SCAN+U (U = 1 eV on Np)", "starting_structure": "a guess, made by putting other elements into another crystal's structure, and relaxing or resizing it with learned potentials"}, "values": {"neel_temperature_K": null}, "ground_state": {"method": "r²SCAN+U", "program": "dft", "energy_above_hull_meV_per_atom": 0, "magnetic_order": "antiferromagnetic"}, "notes_on_the_results": {"notes": ["The fit is too poor for any of the figures below to be given as a value. Such a misfit comes from couplings of more than two spins, from orbitals that are filled differently in different orders, or from longer couplings than could be fitted.", "They are fitted to E = −Σ J e·e over pairs of unit vectors, so a positive J favours parallel spins. There are 2 couplings, out to 8.6 Å, which take in those of longer bonds. Of the couplings, 1 is too small to tell from none, and taken as none. The fit misses the energies by 0.18 meV per spin, where those energies span 1.6 meV per spin. The spins are Np 2.0 μB, by the orders' net moments. Spin–orbit coupling is left out, and the functional describes the f moments of Np badly, so what follows may be far from the truth.", "The chief couplings in meV, each with the first atom's number of such neighbours and how their spins lie: Np–Np −0.21 (6 at 8.65 Å, opposed).", "All of one atom's couplings add up to: Np +1.25 meV. In such a sum each counts as positive where it favours this order. In the model, parallel spins lie 1.3 meV per spin above this order, with the structure held.", "In the model this order is stable against every small turn, so no spiral, canting or other order lies lower.", "In a classical Monte Carlo (UppASD) it orders at 3.6 K, against 4.8 K in mean field. The order's stiffness depends on distant couplings, which stand in for all longer ones, so the Monte Carlo's figure is rough. The Curie–Weiss temperature is −4.8 K for these classical spins.", "Magnons, by UppASD's linear spin-wave theory without anisotropy: their band is 1.3 meV wide, and long waves travel at 0.95 km/s. But the long waves depend too much on distant couplings for that to be given as a value.", "The remaining notes are on the crystal's structure and ground state.", "An order of the f orbitals strains the crystal by up to 0.4% and shifts atoms by up to 0.02 Å, which is averaged out in the structure that is given."]}, "run_times": {"this_property": ["r²SCAN+U single point, 6 runs (spin-polarised): from 43 s (20 atoms, 32 k-points) to 3.1 min (40 atoms, 16 k-points) on 4 vCPUs (Intel Xeon), summing to 9.2 min.", "r²SCAN+U single point, 4 runs (40 atoms, spin-polarised): from 23 s (18 k-points) to 64 s (16 k-points) on 16 vCPUs, summing to 2.7 min.", "UppASD, classical Heisenberg Monte Carlo temperature scan with the model's ground state and spin waves (2 spins and 6 couplings per cell, supercells of some thousands of spins): 13 s on 16 vCPUs (Intel Xeon).", "Together these used 84 vCPU-minutes."]}}